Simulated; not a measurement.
{"formula": "Zr4FeAu", "space_group": "P4/mcc", "property": "altermagnetism and spin splitting", "method": {"name": "r²SCAN", "program": "dft", "known_error": "Its classing of a given order agreed with a second analysis for all 137 antiferromagnets in our tests, so it is as sure as the calculated order and structure."}, "notes": ["The values leave out spin–orbit coupling.", "The remaining notes are on the crystal's structure and ground state.", "r²SCAN puts the magnetic metals Cr, Fe and Co too low in energy beside many of their compounds, so one that has been made can seem unstable, most of all where that element is among its competing phases.", "r²SCAN can give a metal moments that are too large, or that the real one lacks, and can choose the wrong order."], "structure": {"cell": {"a": 6.512, "c": 5.717}, "sites": [["Zr", "8m", 0.1526, 0.3148, 0], ["Fe", "2a", 0, 0, 0.25], ["Au", "2c", 0.5, 0.5, 0.25]], "relaxed_in": "r²SCAN", "starting_structure": "a calculated one from the Alexandria database"}, "values": {"is_altermagnet": false, "largest_spin_moment_within_a_sphere_μB": 1.28}, "ground_state": {"method": "r²SCAN", "program": "dft", "energy_above_hull_meV_per_atom": 94, "magnetic_order": "antiferromagnetic"}, "notes_on_the_results": {"notes": ["In the calculated order, spins are opposed in all of the Fe–Fe pairs at 2.86 Å. The real crystal's pattern can be another.", "It isn't an altermagnet, since a translation takes one spin's atoms to the other's, which makes the two spins' bands the same at every k-point. None of the orders that were searched is one."]}}